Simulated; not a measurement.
{"property": "capture of carriers at a defect's level", "host": "monoclinic HfO₂", "formula": "HfO2", "space_group": "P2_1/c", "defect": "Rh on a site of Hf", "symbol": "Rh_Hf", "level": "(-3/-4)", "method": "Every value is calculated by DFT, and not measured, in our plane-wave PAW DFT code. Each is under its method's name: the screened hybrid HSE06; DD-r²SCAN, which is r²SCAN with a share of 1/ε∞ = 0.22 of unscreened exact exchange; the middle-range hybrid HISS; or plain r²SCAN, whose gap is too narrow. The cell has 144 sites, on r²SCAN's lattice, with one mean-value k-point and smooth cutoffs centred on 510 eV (HSE06 and HISS) and 540 eV (DD-r²SCAN and r²SCAN). Each charge's start came from a search of many sites, shapes and spins in r²SCAN and HSE06. HSE06 relaxed those starts. To find two states that a downhill path joins, one charge's structure is then given the other charge and relaxed. Each method relaxed both states at those spins, and followed each along the line through the minima, with closed shells kept unpolarised. Lower electronic states were searched for at both minima's structures, and not at the other points. The points take a looser SCF tolerance than the default, which moved a test's energy by under 0.2 meV. Where the carrier leaves its orbital on the defect, the difference of the two curves is extended as a straight line. Levels have Kumagai and Oba's correction (Phys. Rev. B 89, 195205), and count from that method's own band edges. The ions beyond the cell are added, as a second vibration that a point charge displaces, to the relaxation energies, Huang–Rhys factors, light, barriers and cross-sections. Cross-sections follow Alkauskas, Yan and Van de Walle (Phys. Rev. B 90, 075202), on each method's anharmonic curves. All take HSE06's electron–phonon coupling with the bands within 26 meV of the edge, uncorrected for the cell's charge, and a point charge's Sommerfeld factor at HSE06's harmonic mean mass. That analysis is by our own code. There is no spin–orbit coupling, dispersion term, vibrational entropy or narrowing of the gap by vibrations.", "lab_check": {"result": "This kind missed most of the marks that were set before it was compared with measurements. Only its levels passed. The figures are HSE06's, mostly for Si, Ge and GaN, and no gate oxide or silicon nitride was checked.", "levels": "Passed in HSE06 and DD-r²SCAN, and missed in the other two. 55 of 57 were found, and missed by 0.13 eV on average (10% of the gap), and by up to 0.67. DD-r²SCAN's missed by 0.13, HISS's by 0.18 and r²SCAN's by 0.28. Differences within a host missed by 0.14 eV, which is 90% of their mean size, though those over 0.2 eV had the right sign in 93% of pairs. The only three in oxides (Ga₂O₃ and ZnO) were all about 0.4 eV too shallow (34 to 71% of their depth). HSE06's gaps of GaN and AlN are 8% too narrow, and the other hybrids' 5 to 16% too wide. Oxides' gaps may be further off.", "relaxation_energies": "Missed. 20 were too large by 0.17 eV on average (53% of the measured mean), as an offset and not a factor, and the other hybrids' were larger still. In GaN about 0.07 eV of that comes from how the measured ones are defined. Changes within a host were good to 28%, and those over 0.1 eV had the right sign in 96% of pairs. Ten phonon energies were 37% too low, largely as they leave out the ions beyond the cell.", "light": "Missed. All 16 energies were too low, by 0.45 eV on average (17%; DD-r²SCAN's missed by 12% and HISS's by 11%) and by up to 1.3 in ZnO, though changes over 0.2 eV within a host all had the right sign. Ten widths in GaN were within 11% on average, but their order was unreliable.", "cross_sections": "Missed badly. 30 of 44 got a value. The 16 that release under three times their relaxation energy were off by a median factor of 10, and by up to 10⁵. The other 14 were off by a median factor of about 6,000, and by up to 10¹⁰ or more, nearly all too low, as were all 7 at attractive centres.", "barriers": "Missed. The cross-sections' own had a value for only 11, which missed by 0.02 eV on average, or as much as their size. Of the 16 classical barriers on the curves, 8 were under 0.1 eV, and the rest were 0.12 to 2.3 eV. So a high barrier or a small cross-section here doesn't show that the real capture is slow."}, "known_error": "A random sample, of 69 levels of 25 defects, was repeated in HSE06 in a cell about twice as large, at one k-point. In gaps over 2 eV the levels moved by 0.3% of the gap on average, the relaxation energies by 1.5% of their mean and the barriers by 5% of theirs. In narrower gaps those were 1.3%, 7% and 27%, the last mostly in a few cases. Cross-sections typically moved under twofold, but at worst by over 10⁵ (in Ge). By the later, fuller set of those repeats, about one in nine distances between the minima, and one in seven Huang–Rhys factors, moved by 10% or more. Searching 26 crossings in all coordinates changed their barriers by about 20% of their mean, and lowered 5 by over 0.1 eV. In a small cell, VASP's HSE06 repeated 172 sums of the two relaxation energies to 0.3% of their mean in the wider gaps, and to 0.5% in the narrower. In one more it ended in another electronic state, and was 55% higher. A barrier that rests on an extended curve is rough. Searching 47 defects again, with three times the random moves, found a state that was over 0.1 eV lower at 5 of their 154 stable charges (3%), all in oxides.", "definitions": "Q is the mass-weighted distance along the straight line from the higher charge's minimum (x = 0) to the lower's (x = 1). A charge's relaxation energy is its energy at the other's structure above its own minimum. Its phonon energy is from the cell's curvature along Q about that minimum, and its Huang–Rhys factor counts the phonons in its relaxation. A barrier on the curves is the least classical energy at which the two states meet, with the carrier at its band's edge. Tunnelling or a crossing off the line can make a real activation energy far lower, and a repulsive centre's field adds to it. Marcus's is (released − λ)²/4λ, for the mean relaxation energy λ, where the two are within twofold. A capture is inverted if it releases more than the final charge's relaxation energy. Light's energies are vertical ones, between the level and that band's edge. They're given where they lie in the gap and both charges keep the carrier on the defect, and don't show that it glows. A width is at half height, for a Gaussian. It takes one vibration along the line for all those in the cell, and so is narrower than they would give wherever soft and stiff ones both take part. A cross-section is for direct capture by many phonons alone, into one final structure, and is the coefficient over √(3kT/m), with the density-of-states mass. It leaves out capture through excited or hydrogen-like states, other vibrations, Auger capture and light, so a real one can be far larger. The carrier is taken to be in its band, though many oxides trap holes by themselves. A host's atom between the sites, with an empty site beside it, has sometimes just swung aside by about 1 Å, with its bonds whole. A small v is a vacancy.", "notes_with_values_in_HSE06_unless_they_name_another_method": ["In this host HSE06 traps a hole with no defect, about 0.11 eV from its band's edge. So a defect binds one only by as much as its level is deeper than that.", "Some of these results are doubtful; see the notes after them."], "band_gap_eV": {"HSE06": 5.72, "DD-r²SCAN": 6.58, "HISS": 6.58, "r²SCAN": 4.59}, "level_above_valence_band_eV": {"HSE06": 4.77, "DD-r²SCAN": 5.14, "HISS": 5.5, "r²SCAN": 3.86}, "distance_between_the_minima_u½Å": {"HSE06": 3.75, "DD-r²SCAN": 3.67, "HISS": 3.69, "r²SCAN": 3.73}, "longest_move_of_an_atom_Å": {"HSE06": 0.51, "DD-r²SCAN": 0.48, "HISS": 0.48, "r²SCAN": 0.52}, "part_of_each_relaxation_energy_from_ions_beyond_the_cell_eV": 0.28, "states": [{"charge": -3, "net_spin_μB": 0, "structure_in_HSE06": "One O lies between the sites, with 3 Hf at 2.01 to 2.49 Å, 1 Rh at 2.05 Å and 2 O at 2.38 to 2.59 Å. One Rh lies between the sites, with 4 O at 2.00 to 2.32 Å and 2 Hf at 2.61 to 2.82 Å. A 7-fold site of Hf is empty, 2.66 Å from the O and 1.27 Å from the Rh. A 3-fold site of O is empty, 1.21 Å from the O and 1.00 Å from the Rh. The two empty sites are 2.05 Å apart. Those two atoms are 2.05 Å apart.", "relaxation_energy_eV": {"HSE06": 1.39, "DD-r²SCAN": 1.43, "HISS": 1.46, "r²SCAN": 1.29}, "phonon_energy_meV": {"HSE06": 31, "DD-r²SCAN": 31, "HISS": 31, "r²SCAN": 30}, "Huang_Rhys_factor": {"HSE06": 39.0, "DD-r²SCAN": 40.0, "HISS": 41.0, "r²SCAN": 37.0}}, {"charge": -4, "net_spin_μB": 1, "structure_in_HSE06": "One O lies between the sites, with 3 Hf at 2.01 to 2.42 Å, 1 Rh at 2.08 Å and 2 O at 2.36 to 2.57 Å. One Rh lies 0.99 Å from a 3-fold site of O, with 4 O at 2.06 to 2.64 Å and 2 Hf at 2.57 to 2.74 Å. A 7-fold site of Hf is empty, 2.71 Å from the O and 1.27 Å from the Rh. Those two atoms are 2.08 Å apart.", "relaxation_energy_eV": {"HSE06": 1.5, "DD-r²SCAN": 1.55, "HISS": 1.6, "r²SCAN": 1.35}, "phonon_energy_meV": {"HSE06": 26, "DD-r²SCAN": 27, "HISS": 27, "r²SCAN": 25}, "Huang_Rhys_factor": {"HSE06": 51.0, "DD-r²SCAN": 51.0, "HISS": 52.0, "r²SCAN": 47.0}}], "electron_capture": {"reaction": "Rh_Hf(-3) + e⁻ → Rh_Hf(-4)", "centre": "repulsive", "energy_released_eV": {"HSE06": 0.95, "DD-r²SCAN": 1.44, "HISS": 1.07, "r²SCAN": 0.72}, "barrier_on_the_curves_eV": {"HSE06": 0.06, "DD-r²SCAN": 0.0, "HISS": 0.04, "r²SCAN": 0.08}, "Marcus's_barrier_eV": {"HSE06": 0.04, "DD-r²SCAN": 0.0, "HISS": 0.03, "r²SCAN": 0.07}, "absorbed_light_that_frees_the_carrier_eV": {"HSE06": 2.34, "DD-r²SCAN": 2.87, "HISS": 2.53, "r²SCAN": 2.01}, "doubts_on_the_cross_section": "With the coupling at Rh_Hf(-3) instead, HSE06 gives 2.4e-21 cm². A point charge overstates the repulsion of so heavy or weakly screened a carrier.", "direct_multiphonon_cross_section_at_300_K_cm²": {"HSE06": 2.2e-22, "DD-r²SCAN": 1.5e-21, "HISS": 2.9e-22, "r²SCAN": 7.5e-23}, "its_range_among_the_hybrids_in_decades": 0.8, "in_HSE06": {"coupling_eV_per_u½Å": 0.0034, "coupling_taken_at": "Rh_Hf(-4)", "Sommerfeld_factor_at_300_K": 4.6e-06, "coefficient_at_300_K_cm³_per_s": 2e-15, "cross_section_cm²": {"150 K": 2.8e-24, "450 K": 1.7e-21}, "its_activation_energy_near_300_K_eV": 0.14}}, "hole_capture": {"reaction": "Rh_Hf(-4) + h⁺ → Rh_Hf(-3)", "centre": "attractive", "energy_released_eV": {"HSE06": 4.77, "DD-r²SCAN": 5.14, "HISS": 5.5, "r²SCAN": 3.86}, "barrier_rests_on_an_extended_curve_in": "DD-r²SCAN", "barrier_on_the_curves_eV": {"HSE06": "over 2.5", "DD-r²SCAN": "over 2.5", "HISS": "over 2.5"}, "Marcus's_barrier_eV": {"HSE06": 1.92, "DD-r²SCAN": 2.24, "HISS": "over 2.5", "r²SCAN": 1.23}, "emitted_light_eV": {"HSE06": 3.38, "DD-r²SCAN": 3.71, "HISS": 4.04, "r²SCAN": 2.58}, "its_width_at_0_K_eV": {"HSE06": 0.49, "DD-r²SCAN": 0.51, "HISS": 0.51, "r²SCAN": 0.48}, "doubts_on_the_cross_section": "In HSE06 the capture releases over three times its relaxation energy, where one vibration gives far too little, and other routes usually take over. An attractive centre often captures much faster through its hydrogen-like states.", "direct_multiphonon_cross_section_at_300_K_cm²": {"HSE06": "under 1e-24", "DD-r²SCAN": "under 1e-24", "HISS": "under 1e-24", "r²SCAN": "under 1e-24"}, "in_HSE06": {"coupling_eV_per_u½Å": 0.04, "coupling_taken_at": "Rh_Hf(-3)", "Sommerfeld_factor_at_300_K": 60.0}}, "agreement_between_methods": {"the_level_lies": {"in the gap's upper half": "HSE06, DD-r²SCAN, HISS and r²SCAN"}, "the_lower_barrier_on_the_curves_is": {"the electron's": "HSE06, DD-r²SCAN, HISS and r²SCAN"}, "the_electron's_capture_is": {"not inverted": "HSE06, DD-r²SCAN, HISS and r²SCAN"}, "the_hole's_capture_is": {"inverted": "HSE06, DD-r²SCAN, HISS and r²SCAN"}, "range_of_λ_among_the_hybrids_as_percent_of_its_mean": 6}, "atoms_in_HSE06": {"orbital_that_takes_the_carrier": "By Löwdin's projections at x = 0.4 and one k-point, which can make like atoms differ, it has 62% on Rh1 (mostly d) and 9% on O2 (mostly p), and 1% on the half of the atoms that is furthest from the defect.", "bonds_and_near_distances_that_change_most_Å_from_-3_to_-4": ["O4–Rh1 2.323 → 2.780", "O2–Rh1 2.082 → 2.371", "Hf5–O4 2.170 → 2.071", "Hf4–O2 2.046 → 1.954", "Hf2–O11 2.312 → 2.399", "Hf1–Rh1 2.821 → 2.740"], "columns": "atom | place at x = 0, in Å from the defect's middle | move to x = 1, in Å | moments at x = 0 and 1, in μB | Bader charges likewise", "nearest_atoms": ["O1 | 0.33 -1.18 0.68 | 0.01 -0.05 0.04 | 0.00 0.00 | -1.27 -1.27", "Rh1 | 0.12 0.53 -0.42 | -0.02 -0.06 -0.03 | 0.00 0.79 | 0.58 0.20", "O2 | -0.24 1.53 1.37 | -0.04 0.08 0.23 | 0.00 0.07 | -1.25 -1.28", "O3 | 0.14 2.41 -1.11 | -0.03 0.02 0.04 | 0.00 0.01 | -1.27 -1.28", "Hf1 | 1.75 -1.77 -0.62 | -0.03 0.04 -0.04 | 0.00 0.02 | 2.69 2.63", "Hf2 | 1.31 0.37 1.90 | -0.05 0.02 -0.06 | 0.00 0.01 | 2.66 2.61", "O4 | 0.82 -0.74 -2.24 | 0.20 -0.33 -0.33 | 0.00 0.05 | -1.36 -1.37", "O5 | -1.87 -0.73 -1.79 | 0.06 0.00 -0.02 | 0.00 0.00 | -1.36 -1.37", "O6 | 0.04 -0.77 3.01 | 0.00 0.01 0.01 | 0.00 0.00 | -1.34 -1.34", "O7 | -2.85 2.06 0.84 | -0.01 0.02 0.02 | 0.00 0.00 | -1.37 -1.37", "O8 | -2.34 2.03 -2.06 | -0.01 -0.01 0.01 | 0.00 0.00 | -1.37 -1.37", "O9 | -2.40 -0.82 1.02 | 0.02 0.01 -0.01 | 0.00 0.00 | -1.34 -1.35", "O10 | 2.94 -0.66 0.94 | 0.02 -0.01 0.00 | 0.00 0.00 | -1.43 -1.43", "Hf4 | -1.50 2.90 2.22 | -0.03 0.05 0.06 | 0.00 0.01 | 2.75 2.73", "O11 | 2.52 -0.67 3.57 | 0.01 0.00 0.00 | 0.00 0.00 | -1.42 -1.42", "Hf5 | -0.73 -2.13 -2.84 | 0.02 -0.03 -0.04 | 0.00 0.01 | 2.76 2.75", "O12 | 1.42 -0.35 -5.06 | 0.07 0.10 -0.11 | 0.00 0.00 | -1.38 -1.37"]}, "curves_in_HSE06": {"columns": "x | Q in u½Å | the cell's energy in eV above its own minimum, of Rh_Hf(-3) | of Rh_Hf(-4). Brackets mark a point that the curve leaves out, as one charge's electrons are changing their state there or before it, and a dash one that wasn't obtained.", "points": ["-1.02 | -3.83 | 2.653 | –", "-0.80 | -3.00 | 1.445 | –", "-0.56 | -2.11 | 0.641 | –", "-0.32 | -1.18 | 0.180 | (1.831)", "0.00 | 0.00 | 0.000 | 1.217", "0.20 | 0.75 | 0.058 | 0.767", "0.40 | 1.50 | 0.216 | 0.422", "0.60 | 2.25 | 0.453 | 0.184", "0.80 | 3.00 | 0.751 | 0.045", "1.00 | 3.75 | 1.102 | 0.000", "1.35 | 5.07 | 1.831 | 0.131", "1.76 | 6.59 | 2.864 | 0.580", "2.20 | 8.25 | 4.285 | 1.410", "2.63 | 9.86 | 6.019 | 2.645"]}, "host_crystal": {"primitive_cell_Å": ["5.1136 0.0000 -0.0068", "0.0000 5.1816 0.0000", "-0.8647 0.0000 5.2237"], "supercell_matrix": [[-1, 2, -1], [1, 2, 1], [2, -1, -1]], "nearest_image_Å": 12.4, "means_over_directions_in_r²SCAN": {"optical_permittivity": 4.55, "static_permittivity": 17.6, "mean_longitudinal_optical_phonon_meV": 83}, "masses_of_one_band_and_valley_in_HSE06": {"electron": {"density_of_states": 1.6, "harmonic_mean": 1.3}, "hole": {"density_of_states": 3.1, "harmonic_mean": 2.7}}}, "notes_on_the_results": {"notes_with_values_in_HSE06_unless_they_name_another_method": ["This Rh_Hf(-3) lies 0.89 eV above the lowest that was found at that charge, and so is metastable. The level between the two charges' lowest states is at 5.66 eV from the valence band's edge.", "At the other charge's structure Rh_Hf(-3) has a lower electronic state than the one whose values are given: by 0.11 eV in HSE06 (net spin 0 μB), 0.36 eV in DD-r²SCAN (net spin 2 μB), 0.23 eV in HISS (net spin 2 μB) and 0.14 eV in r²SCAN (net spin 2 μB).", "Rh_Hf(-4) is never the lowest charge (a negative U), by at least 0.30 eV: -3 and -5 are equal at 5.36 eV from the valence band's edge."]}, "run_times": ["HSE06 relaxation and search for lower electronic states in our DFT code, 4 runs (144 atoms): 38 to 45 s each on one H200.", "HSE06 in our DFT code: both charges' relaxations, the points of both curves, and the searches for lower electronic states (144 atoms): 327 s on one H200.", "HSE06 relaxation of the perfect supercell, and band edges in the primitive cell, in our DFT code (144 atoms): 19 s on one H200.", "HSE06 electron–phonon couplings with the band edges in our DFT code (144 atoms): 174 s on one H200.", "DD-r²SCAN in our DFT code: both charges' relaxations, the points of both curves, and the searches for lower electronic states (144 atoms): 354 s on one H200.", "DD-r²SCAN relaxation of the perfect supercell, and band edges in the primitive cell, in our DFT code (144 atoms): 17 s on one H200.", "HISS in our DFT code: both charges' relaxations, the points of both curves, and the searches for lower electronic states (144 atoms): 422 s on one H200.", "HISS relaxation of the perfect supercell, and band edges in the primitive cell, in our DFT code (144 atoms): 49 s on one H200.", "r²SCAN in our DFT code: both charges' relaxations, the points of both curves, and the searches for lower electronic states (144 atoms): 1,209 s on 32 vCPUs (AMD EPYC).", "r²SCAN relaxation of the perfect supercell, and band edges in the primitive cell, in our DFT code (144 atoms): 20 s on 32 vCPUs (AMD EPYC)."]}